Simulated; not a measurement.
{"series": "Cu(hfac)(vtms)* + H* → Cu(vtms)* + Hhfac* (vtms is vinyltrimethylsilane, SiC5H12) (Hhfac is hexafluoroacetylacetone (enol), C5H2O2F6) (hfac is hexafluoroacetylacetonate, C5HO2F6), on the clean faces of conductors", "what_changes": "the face", "about": "These values are gathered from the members' own records, and the series may have further members that aren't given here. A pair of members is compared in the methods that have both. The methods disagree on it if two put it in opposite orders, each by more than any stated margin, and it's otherwise too close to tell if one is within that margin. Signs are counted likewise. A percentage is null where the mean size is within the margin. Agreement between methods doesn't show that they're right.", "quantities": [{"quantity": "the reaction's energy, in eV", "methods_and_checks": ["Plane-wave PAW DFT. rev-vdW-DF2 made the structures and vibrations, from starts that learned potentials proposed, and r²SCAN+rVV10, optB88-vdW and RPBE are single points on those structures. optB88-vdW is close kin to rev-vdW-DF2, so their agreement shows little, and RPBE has no dispersion, so it binds large fragments too weakly. A star marks what is adsorbed. Each fragment is alone in its cell on a clean face, where a film that grows is crowded and rough. Energies are electronic, with no zero-point energy unless they say so. Against 9 binding energies of H, O and small molecules on Ru, Rh and Ir, derived from measurements, the mean absolute error was 0.33 eV (29% of the mean size) in rev-vdW-DF2, 0.49 (43%) in r²SCAN+rVV10, 0.33 (29%) in optB88-vdW and 0.29 (25%) in RPBE. In rev-vdW-DF2, all of them were too strong. RPBE's error is mostly that of NH₃ and two alkanes, which it binds too weakly or not at all. In rev-vdW-DF2, 7 differences between them of over 0.2 eV (0.61 on average) were 25% off, and 100% had the right sign. So rev-vdW-DF2 missed our pass mark (0.2 eV and 25%, with differences under 50% off and 85% right in sign). Trends between faces are barely tested. No measured case had a halogen, a precursor or a large ligand, or was on Mo or a compound. In all 26 whole reactions that were checked against tabulated enthalpies (of metal halides, carbonyls and RuO₄), all four methods put the way from the gaseous precursor to the film too far uphill, by a mean 1.6 to 1.9 eV a molecule (47% to 57% of the mean size). Their spread doesn't show this error, and how it's shared among the steps is unknown."], "members": [{"member": "Cu(111)", "rev-vdW-DF2": 0.4, "r²SCAN+rVV10": 0.72, "optB88-vdW": 0.51, "RPBE": -0.31}, {"member": "η₂-CuAl(001)", "rev-vdW-DF2": -0.09, "r²SCAN+rVV10": -0.13, "optB88-vdW": 0.14, "RPBE": -0.32}, {"member": "θ-CuAl₂(001)", "rev-vdW-DF2": -0.47, "r²SCAN+rVV10": -0.58, "optB88-vdW": -0.3, "RPBE": -0.43}, {"member": "θ-CuAl₂(101)", "rev-vdW-DF2": -0.34, "r²SCAN+rVV10": -0.51, "optB88-vdW": -0.09, "RPBE": -0.13}], "agreement": {"margin": 0.05, "all methods but RPBE": {"on_each_member's_sign": {"agree": 3, "disagree": 1}, "on_each_pair's_order": {"agree": 6, "disagree": 0}}, "all methods": {"on_each_member's_sign": {"agree": 2, "disagree": 2}, "on_each_pair's_order": {"agree": 3, "disagree": 2, "too_close_to_tell": 1}}, "r²SCAN+rVV10 against rev-vdW-DF2": {"on_each_member's_sign": {"agree": 4, "disagree": 0}, "on_each_pair's_order": {"agree": 6, "disagree": 0}, "mean_difference": 0.0, "mean_absolute_difference_as_percent_of_the_mean_size": 49.2, "mean_absolute_difference_in_changes_between_members_as_percent_of_their_mean_size": 53.8}, "optB88-vdW against rev-vdW-DF2": {"on_each_member's_sign": {"agree": 3, "disagree": 1}, "on_each_pair's_order": {"agree": 6, "disagree": 0}, "mean_difference": 0.19, "mean_absolute_difference_as_percent_of_the_mean_size": 58.5, "mean_absolute_difference_in_changes_between_members_as_percent_of_their_mean_size": 16.8}, "RPBE against rev-vdW-DF2": {"on_each_member's_sign": {"agree": 3, "disagree": 1}, "on_each_pair's_order": {"agree": 3, "disagree": 2, "too_close_to_tell": 1}, "mean_difference": -0.172, "mean_absolute_difference_as_percent_of_the_mean_size": 91.5, "mean_absolute_difference_in_changes_between_members_as_percent_of_their_mean_size": 105.9}}}, {"quantity": "the barrier, as the rise from the reactants to the highest of them, the top and the products, in eV", "methods_and_checks": ["Plane-wave PAW DFT. rev-vdW-DF2 made the structures and vibrations, from starts that learned potentials proposed, and r²SCAN+rVV10, optB88-vdW and RPBE are single points on those structures. optB88-vdW is close kin to rev-vdW-DF2, so their agreement shows little, and RPBE has no dispersion, so it binds large fragments too weakly. A star marks what is adsorbed. Each fragment is alone in its cell on a clean face, where a film that grows is crowded and rough. Energies are electronic, with no zero-point energy unless they say so. Against 15 barriers of small molecules on Ru, Rh, Ir and NiAl, derived from measurements (three are those of functionals that match molecular beams, one of them RPBE), the mean absolute error was 0.41 eV (46% of the mean size) in rev-vdW-DF2, 0.50 (55%) in r²SCAN+rVV10, 0.35 (39%) in optB88-vdW and 0.16 (18%) in RPBE. On average rev-vdW-DF2 put the 7 from the gas 0.56 eV (77%) too low, the 5 splittings on the surface 0.29 eV (31%) too low and the 3 recombinations 0.28 eV (22%) too high. In rev-vdW-DF2, 29 differences between them of over 0.2 eV (0.87 on average) were 58% off, and 86% had the right sign. So rev-vdW-DF2 missed our pass mark (0.2 eV and 25%, with differences under 50% off and 85% right in sign). RPBE met it. Trends between faces are barely tested. No measured case had a halogen, a precursor or a large ligand, or was on Mo or a silicide. In all 26 whole reactions that were checked against tabulated enthalpies (of metal halides, carbonyls and RuO₄), all four methods put the way from the gaseous precursor to the film too far uphill, by a mean 1.6 to 1.9 eV a molecule (47% to 57% of the mean size). Their spread doesn't show this error, and how it's shared among the steps is unknown."], "members": [{"member": "Cu(111)", "rev-vdW-DF2": 0.88, "r²SCAN+rVV10": 1.07, "optB88-vdW": 0.93, "RPBE": 0.8}, {"member": "η₂-CuAl(001)", "rev-vdW-DF2": 1.43, "r²SCAN+rVV10": 1.43, "optB88-vdW": 1.58, "RPBE": 1.47}, {"member": "θ-CuAl₂(001)", "note": "On the lowest proposed path DFT couldn't converge this step's saddle, so the barrier is only an estimate, which may be too high or too low.", "rev-vdW-DF2": 0.81, "r²SCAN+rVV10": 0.81, "optB88-vdW": 0.98, "RPBE": 0.98}, {"member": "θ-CuAl₂(101)", "note": "On the lowest proposed path DFT couldn't converge this step's saddle, so the barrier is only an estimate, which may be too high or too low.", "rev-vdW-DF2": 0.75, "r²SCAN+rVV10": 1.2, "optB88-vdW": 0.84, "RPBE": 1.02}], "agreement": {"margin": 0.05, "all methods but RPBE": {"on_each_member's_sign": {"agree": 4, "disagree": 0}, "on_each_pair's_order": {"agree": 3, "disagree": 2, "too_close_to_tell": 1}}, "all methods": {"on_each_member's_sign": {"agree": 4, "disagree": 0}, "on_each_pair's_order": {"agree": 3, "disagree": 3}}, "r²SCAN+rVV10 against rev-vdW-DF2": {"on_each_member's_sign": {"agree": 4, "disagree": 0}, "on_each_pair's_order": {"agree": 4, "disagree": 2}, "mean_difference": 0.16, "mean_absolute_difference_as_percent_of_the_mean_size": 16.5, "mean_absolute_difference_in_changes_between_members_as_percent_of_their_mean_size": 73.0}, "optB88-vdW against rev-vdW-DF2": {"on_each_member's_sign": {"agree": 4, "disagree": 0}, "on_each_pair's_order": {"agree": 5, "disagree": 0, "too_close_to_tell": 1}, "mean_difference": 0.115, "mean_absolute_difference_as_percent_of_the_mean_size": 11.9, "mean_absolute_difference_in_changes_between_members_as_percent_of_their_mean_size": 19.9}, "RPBE against rev-vdW-DF2": {"on_each_member's_sign": {"agree": 4, "disagree": 0}, "on_each_pair's_order": {"agree": 3, "disagree": 2, "too_close_to_tell": 1}, "mean_difference": 0.1, "mean_absolute_difference_as_percent_of_the_mean_size": 14.5, "mean_absolute_difference_in_changes_between_members_as_percent_of_their_mean_size": 55.9}}}]}